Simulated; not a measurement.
{"formula": "PdTe", "space_group": "P6_3/mmc", "property": "surface energy and work function", "of": {"face": "(0 0 0 1)", "termination": "half a plane of Te, with Pd at 1.44 Å beneath it as cut"}, "method": {"name": "r²SCAN on a slab", "program": "dft", "known_error": "In our r²SCAN tests, work functions were 0.2 eV too low on average and up to 0.7 (37 faces of 16 crystals), and five elements' mean surface energies within 21% of measurement; compounds' are untested."}, "notes": ["The surface stress is rough: in our test on one face of a metal, it went from 0.8 to 1.9 N/m with the mesh and the thickness.", "The cut leaves half of one plane on each side, and a face that ends in a whole plane can have very different values.", "The cut breaks 19.8 Pd–Te (2.81 Å) and 6.6 Pd–Pd (2.87 Å) bonds per nm², for the two new faces together.", "The slab is bare and stoichiometric. A learned potential (PET-OMat) chose its cut and starting positions, from which r²SCAN relaxed it. A reconstruction may have been missed, and no other thickness was tried.", "The values leave out spin–orbit coupling."], "caution": "The crystal's structure or ground state is in some doubt; see the notes after the results.", "values": {"surface_energy_J_per_m2": 0.58, "work_function_eV": 4.94, "tensile_surface_stress_averaged_over_directions_N_per_m": 1.5, "outer_atoms_move_out_from_slab_middle_A": {"Te": -0.14}}, "structure": {"cell": {"a": 4.183, "c": 5.739}, "sites": [["Pd", "2a", 0, 0, 0], ["Te", "2c", "1/3", "2/3", 0.25]], "relaxed_in": "r²SCAN", "starting_structure": "a measured one from the Crystallography Open Database", "slab": {"atoms": 24, "thickness_A": 17.2, "surface_cell": {"a": 4.18, "b": 7.24, "gamma": 90.0}}}, "ground_state": {"method": "r²SCAN", "program": "dft", "energy_above_hull_meV_per_atom": 23, "magnetic_order": "none"}, "notes_on_the_results": {"notes": ["The remaining notes are on the crystal's structure and ground state.", "Learned potentials relaxed some other structures of this formula and put them higher, and DFT didn't calculate them, so one may still be lower."]}, "run_times": {"this_property": ["The learned potential PET-OMat, first guess at the structure, which DFT may not use (4 atoms): 7 s on 4 vCPUs (AMD EPYC).", "The learned potential PET-OMat, screening and relaxations of candidate slabs, 3 runs (at most 112 atoms): from 17 s (1 face) to 2.2 min (13 faces) on 16 vCPUs, summing to 3.0 min.", "r²SCAN relaxation in a fixed cell, 3 runs (cell with vacuum): from 87 s (16 atoms, 63 k-points, 4 steps) to 14 min (40 atoms, 30 k-points, 14 steps) on 16 vCPUs, summing to 20 min.", "r²SCAN single point, 4 runs: from 25 s (8 atoms, 1,248 k-points) to 3.9 min (40 atoms, 56 k-points, cell with vacuum) on 16 vCPUs (Intel Xeon), summing to 7.0 min.", "r²SCAN single point, 2 runs: 31 s (4 atoms, 2,340 k-points) and 77 s (8 atoms, 1,232 k-points) on 4 vCPUs (AMD EPYC).", "Together these used 8.2 vCPU-hours.", "These runs were for 3 cuts of its faces together."]}}